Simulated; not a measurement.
{"formula": "Y3InO6", "space_group": "Cmc2_1", "property": "infrared spectrum", "method": {"name": "r²SCAN, from the harmonic vibrations at Γ and the Born charges", "program": "dft", "known_error": "In our tests of r²SCAN on 200 measured infrared and Raman lines of 41 crystals, half of the frequencies were within 1.6% and nine in ten within 7%, soft ones worst, but no intensity was compared with a measurement."}, "notes": ["By symmetry, the optical modes are 13A2, seen in Raman spectra alone; and 16A1 + 12B1 + 16B2, seen in both Raman and infrared spectra.", "Only a few kinds of bond are examined in naming a mode's motion, so it may also stretch others.", "The lines are at their harmonic, transverse frequencies. Stability away from Γ wasn't calculated. Intensities are areas, averaged over directions and for a mole of the formula as it's written. A relative one has the largest as 100, and is null where symmetry forbids the line. Brackets give the direction of the field that is absorbed. Only the main shares of the kinetic energy are given.", "The remaining notes are on the crystal's structure and ground state.", "The gap in r²SCAN is typically 20 to 30% too narrow, by our tests."], "caution": "Some of these results are doubtful; see the notes after them.", "values": {"infrared_active_lines": 44, "strongest_line_cm-1": 298, "its_intensity_km_per_mol": 1574, "total_intensity_km_per_mol": 7833, "highest_polar_longitudinal_frequency_cm-1": 659, "lines": [{"frequency_cm-1": 49, "symmetry": "A1 (∥ c)", "relative_intensity": 2, "raman_active": true, "kinetic_energy": "In 70%, O 17%"}, {"frequency_cm-1": 69, "symmetry": "A2", "relative_intensity": null, "raman_active": true, "kinetic_energy": "In 64%, Y 28%"}, {"frequency_cm-1": 112, "symmetry": "B1 (∥ a)", "relative_intensity": 0, "raman_active": true, "kinetic_energy": "Y 65%, In 26%"}, {"frequency_cm-1": 126, "symmetry": "B2 (∥ b)", "relative_intensity": 0, "raman_active": true, "kinetic_energy": "In 59%, Y 29%"}, {"frequency_cm-1": 137, "symmetry": "B1 (∥ a)", "relative_intensity": 0, "raman_active": true, "kinetic_energy": "Y 72%, In 21%"}, {"frequency_cm-1": 138, "symmetry": "A2", "relative_intensity": null, "raman_active": true, "kinetic_energy": "Y 84%"}, {"frequency_cm-1": 141, "symmetry": "B2 (∥ b)", "relative_intensity": 2, "raman_active": true, "kinetic_energy": "Y 49%, In 44%"}, {"frequency_cm-1": 145, "symmetry": "A2", "relative_intensity": null, "raman_active": true, "kinetic_energy": "Y 63%, O 21%, In 16%"}, {"frequency_cm-1": 151, "symmetry": "A1 (∥ c)", "relative_intensity": 1, "raman_active": true, "kinetic_energy": "Y 73%, O 17%"}, {"frequency_cm-1": 162, "symmetry": "B2 (∥ b)", "relative_intensity": 2, "raman_active": true, "kinetic_energy": "Y 64%, In 32%"}, {"frequency_cm-1": 165, "symmetry": "A1 (∥ c)", "relative_intensity": 0, "raman_active": true, "kinetic_energy": "Y 95%"}, {"frequency_cm-1": 168, "symmetry": "A2", "relative_intensity": null, "raman_active": true, "kinetic_energy": "Y 84%, O 16%"}, {"frequency_cm-1": 174, "symmetry": "B1 (∥ a)", "relative_intensity": 3, "raman_active": true, "kinetic_energy": "Y 73%, In 18%"}, {"frequency_cm-1": 174, "symmetry": "A1 (∥ c)", "relative_intensity": 7, "raman_active": true, "kinetic_energy": "Y 48%, In 28%, O 25%"}, {"frequency_cm-1": 188, "symmetry": "B2 (∥ b)", "relative_intensity": 2, "raman_active": true, "kinetic_energy": "Y 91%"}, {"frequency_cm-1": 202, "symmetry": "A2", "relative_intensity": null, "raman_active": true, "kinetic_energy": "Y 89%"}, {"frequency_cm-1": 224, "symmetry": "A1 (∥ c)", "relative_intensity": 0, "raman_active": true, "kinetic_energy": "Y 81%"}, {"frequency_cm-1": 226, "symmetry": "B2 (∥ b)", "relative_intensity": 10, "raman_active": true, "kinetic_energy": "Y 85%"}, {"frequency_cm-1": 233, "symmetry": "A1 (∥ c)", "relative_intensity": 7, "raman_active": true, "kinetic_energy": "O 73%, In 23%"}, {"frequency_cm-1": 241, "symmetry": "B1 (∥ a)", "relative_intensity": 7, "raman_active": true, "kinetic_energy": "O 61%, Y 36%"}, {"frequency_cm-1": 243, "symmetry": "A2", "relative_intensity": null, "raman_active": true, "kinetic_energy": "O 73%, Y 26%"}, {"frequency_cm-1": 254, "symmetry": "B1 (∥ a)", "relative_intensity": 27, "raman_active": true, "kinetic_energy": "O 68%, Y 31%"}, {"frequency_cm-1": 277, "symmetry": "A1 (∥ c)", "relative_intensity": 8, "raman_active": true, "kinetic_energy": "O 67%, Y 28%"}, {"frequency_cm-1": 289, "symmetry": "A1 (∥ c)", "relative_intensity": 0, "raman_active": true, "kinetic_energy": "Y 71%, O 26%"}, {"frequency_cm-1": 291, "symmetry": "B2 (∥ b)", "relative_intensity": 0, "raman_active": true, "kinetic_energy": "Y 77%"}, {"frequency_cm-1": 296, "symmetry": "A2", "relative_intensity": null, "raman_active": true, "kinetic_energy": "O 89%"}, {"frequency_cm-1": 298, "symmetry": "B2 (∥ b)", "relative_intensity": 100, "raman_active": true, "kinetic_energy": "O 76%, Y 22%"}, {"frequency_cm-1": 301, "symmetry": "B1 (∥ a)", "relative_intensity": 85, "raman_active": true, "kinetic_energy": "O 53%, Y 46%"}, {"frequency_cm-1": 319, "symmetry": "B1 (∥ a)", "relative_intensity": 4, "raman_active": true, "kinetic_energy": "O 93%"}, {"frequency_cm-1": 323, "symmetry": "B2 (∥ b)", "relative_intensity": 18, "raman_active": true, "kinetic_energy": "O 82%"}, {"frequency_cm-1": 339, "symmetry": "A1 (∥ c)", "relative_intensity": 89, "raman_active": true, "kinetic_energy": "O 86%"}, {"frequency_cm-1": 343, "symmetry": "B1 (∥ a)", "relative_intensity": 0, "raman_active": true, "kinetic_energy": "O 97%"}, {"frequency_cm-1": 349, "symmetry": "A2", "relative_intensity": null, "raman_active": true, "kinetic_energy": "O 90%"}, {"frequency_cm-1": 359, "symmetry": "A1 (∥ c)", "relative_intensity": 9, "raman_active": true, "kinetic_energy": "O 88%"}, {"frequency_cm-1": 365, "symmetry": "A2", "relative_intensity": null, "raman_active": true, "kinetic_energy": "O 97%"}, {"frequency_cm-1": 376, "symmetry": "A2", "relative_intensity": null, "raman_active": true, "kinetic_energy": "O 97%"}, {"frequency_cm-1": 377, "symmetry": "A1 (∥ c)", "relative_intensity": 8, "raman_active": true, "kinetic_energy": "O 90%"}, {"frequency_cm-1": 382, "symmetry": "B1 (∥ a)", "relative_intensity": 7, "raman_active": true, "kinetic_energy": "O 97%"}, {"frequency_cm-1": 396, "symmetry": "B2 (∥ b)", "relative_intensity": 0, "raman_active": true, "kinetic_energy": "O 94%"}, {"frequency_cm-1": 408, "symmetry": "B1 (∥ a)", "relative_intensity": 7, "raman_active": true, "kinetic_energy": "O 95%"}, {"frequency_cm-1": 410, "symmetry": "A1 (∥ c)", "relative_intensity": 28, "raman_active": true, "kinetic_energy": "O 96%"}, {"frequency_cm-1": 411, "symmetry": "A2", "relative_intensity": null, "raman_active": true, "kinetic_energy": "O 96%"}, {"frequency_cm-1": 419, "symmetry": "B2 (∥ b)", "relative_intensity": 8, "raman_active": true, "kinetic_energy": "O 96%"}, {"frequency_cm-1": 429, "symmetry": "B2 (∥ b)", "relative_intensity": 4, "raman_active": true, "kinetic_energy": "O 94%"}, {"frequency_cm-1": 453, "symmetry": "B1 (∥ a)", "relative_intensity": 2, "raman_active": true, "kinetic_energy": "O 94%", "motion": "stretches In–O"}, {"frequency_cm-1": 457, "symmetry": "A1 (∥ c)", "relative_intensity": 0, "raman_active": true, "kinetic_energy": "O 92%", "motion": "stretches In–O"}, {"frequency_cm-1": 496, "symmetry": "B2 (∥ b)", "relative_intensity": 14, "raman_active": true, "kinetic_energy": "O 96%", "motion": "stretches In–O"}, {"frequency_cm-1": 510, "symmetry": "A2", "relative_intensity": null, "raman_active": true, "kinetic_energy": "O 96%"}, {"frequency_cm-1": 514, "symmetry": "B2 (∥ b)", "relative_intensity": 1, "raman_active": true, "kinetic_energy": "O 96%"}, {"frequency_cm-1": 541, "symmetry": "A1 (∥ c)", "relative_intensity": 0, "raman_active": true, "kinetic_energy": "O 96%"}, {"frequency_cm-1": 553, "symmetry": "B2 (∥ b)", "relative_intensity": 0, "raman_active": true, "kinetic_energy": "O 95%"}, {"frequency_cm-1": 559, "symmetry": "B1 (∥ a)", "relative_intensity": 15, "raman_active": true, "kinetic_energy": "O 96%"}, {"frequency_cm-1": 563, "symmetry": "A1 (∥ c)", "relative_intensity": 0, "raman_active": true, "kinetic_energy": "O 97%", "motion": "stretches In–O"}, {"frequency_cm-1": 565, "symmetry": "A2", "relative_intensity": null, "raman_active": true, "kinetic_energy": "O 97%"}, {"frequency_cm-1": 605, "symmetry": "B2 (∥ b)", "relative_intensity": 3, "raman_active": true, "kinetic_energy": "O 99%", "motion": "stretches In–O"}, {"frequency_cm-1": 608, "symmetry": "A1 (∥ c)", "relative_intensity": 15, "raman_active": true, "kinetic_energy": "O 94%", "motion": "stretches In–O"}, {"frequency_cm-1": 617, "symmetry": "B2 (∥ b)", "relative_intensity": 0, "raman_active": true, "kinetic_energy": "O 96%"}]}, "structure": {"cell": {"a": 8.9, "b": 11.124, "c": 5.56}, "sites": [["Y", "4a", 0, 0.1009, 0], ["Y", "8b", 0.1969, 0.3927, 0.0539], ["In", "4a", 0, 0.3209, 0.5692], ["O", "4a", 0, 0.2806, 0.2146], ["O", "4a", 0, 0.4756, 0.7862], ["O", "8b", 0.1608, 0.0187, 0.2756], ["O", "8b", 0.1637, 0.2349, 0.7743]], "relaxed_in": "r²SCAN", "starting_structure": "a calculated one from the Alexandria database"}, "ground_state": {"method": "r²SCAN", "program": "dft", "energy_above_hull_meV_per_atom": 57, "magnetic_order": "none"}, "notes_on_the_results": {"notes": ["The second strongest line, at 339 cm⁻¹, is 89% as strong as the strongest, so a small error could make them change places.", "The Born charges, as means over directions and each element's atoms, are 3.73 for Y, 3.01 for In and −2.36 for O. A line's dipole needn't follow from the mean Born charges, since their principal values run from −2.87 to −1.99 for O.", "The remaining notes are on the crystal's structure and ground state.", "Another structure of this formula, one built by analogy in space group R-3, lies 49 meV per atom below the crystal."]}, "run_times": {"this_property": ["r²SCAN DFPT Γ-point phonons, permittivity and Born charges with their ground state (20 atoms, 36 k-points, further k-points of its own for the field's response): 59 s on 16 vCPUs (AMD EPYC)."]}}